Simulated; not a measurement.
{"formula": "K2CePuO6", "space_group": "Fm-3m", "property": "relaxed structure and formation energy", "method": {"name": "r²SCAN", "program": "dft", "known_error": "On compounds of Pa to Cm in our tests, with or without rVV10, it missed over 50 measured formation enthalpies by 0.07 to 0.08 eV per atom and 147 volumes by 2.2% on average."}, "notes": ["A learned potential took the relaxation's first steps, and DFT finished it. No distortion of lower symmetry was looked for, except any that an order of spins or orbitals brings, so the crystal may be unstable against one.", "The values with spin–orbit coupling rest on a further run, with no atom moved and the spins started along c. All the others leave it out. With Pa to Cm we haven't tested the coupling's effect on the formation energy against measurement, and it can differ much between functionals and between programs.", "The hull is built from a list of measured and predicted phases of these elements, in the same method. Most of those were relaxed by a learned potential and then loosely by DFT, which in a few left the potential's cell as it was.", "In our tests the cohesive energies of Th to Cm missed by up to 1 eV per atom.", "The density takes Pu's mass number as 244.", "The formation energy is relative to bcc K, fcc Ce, distorted δ-Pu (not its usual form, antiferromagnetic in r²SCAN, unlike the real metal) and O₂ molecules.", "Our list of phases has no other structure of this formula, so none was compared.", "A partly filled 5f shell has several states in r²SCAN, and a calculation can end in one that is up to 0.1 eV per atom above the lowest, with another gap and another ranking of the magnetic orders.", "The moments on plutonium are the spins alone, without the orbital moment, which opposes the spin and is usually as large or larger. The real moments on plutonium, and their order, may be quite different, or they may vanish.", "Plutonium has no stable isotope, so this crystal is radioactive.", "Its gap is called direct or indirect in the zone of the magnetic cell, which is twice as large as the crystal's primitive cell and folds its bands. r²SCAN puts the filled 5f levels of plutonium too high and the empty ones too low, so the real gap may be much wider than r²SCAN's, as it was by 1.5 to 2 eV in our tests of three dioxides.", "With spin–orbit coupling a gap in r²SCAN is usually too narrow, so it needn't be nearer the real one than the gap without.", "r²SCAN can choose the wrong magnetic order, or give one to a crystal that really has none."], "caution": "Some of these results are doubtful; see the notes after them.", "values": {"formation_energy_eV_per_atom": -2.793, "energy_above_hull_meV_per_atom": 54, "cohesive_energy_eV_per_atom": 5.39, "band_gap_eV": 0.73, "gap_is_direct": true, "least_direct_gap_eV": 0.73, "density_g_per_cm3": 5.85, "volume_Å3_per_atom": 15.84, "magnetic_order": "antiferromagnetic", "kind_of_order_is_decided_in_this_method": true, "net_moment_μB_per_formula_unit": 0.0, "formation_energy_with_spin_orbit_eV_per_atom": -2.846, "band_gap_with_spin_orbit_eV": 0.59, "dimensions_of_bonding": 3, "is_polar": false, "nearest_neighbours_Å": {"Pu–O": 2.06, "Ce–O": 2.23, "K–O": 3.04}, "neighbours": {"K": "12 O at 3.04 Å [KO₁₂ cuboctahedron]", "Ce": "6 O at 2.23 Å [CeO₆ octahedron]", "Pu": "6 O at 2.06 Å [PuO₆ octahedron]", "O": "1 Pu at 2.06 Å, 1 Ce at 2.23 Å and 4 K at 3.04 Å"}, "shortest_distances_of_other_pairs_Å": {"K–Ce": 3.72, "K–Pu": 3.72}, "lowest_mixture_of_other_formulas": [{"formula": "K2PuO4", "space_group": "I4/mmm", "share_of_atoms": 0.7, "formation_energy_eV_per_atom": -2.475, "structure_is_from": "the Materials Project"}, {"formula": "CeO2", "space_group": "Fm-3m", "share_of_atoms": 0.3, "formation_energy_eV_per_atom": -3.718, "structure_is_from": "the Materials Project"}], "energy_above_that_mixture_meV_per_atom": 54}, "structure": {"cell": {"a": 8.589}, "sites": [["K", "8c", 0.25, 0.25, 0.25], ["Ce", "4a", 0, 0, 0], ["Pu", "4b", 0.5, 0.5, 0.5], ["O", "24e", 0.2601, 0, 0]], "relaxed_in": "r²SCAN", "before_relaxation": {"source": "a calculated one from the Alexandria database", "space_group": "Fm-3m", "cell": {"a": 8.656}, "sites": [["K", "8c", 0.25, 0.25, 0.25], ["Ce", "4a", 0, 0, 0], ["Pu", "4b", 0.5, 0.5, 0.5], ["O", "24e", 0.2605, 0, 0]]}}, "notes_on_the_results": {"notes": ["Through its 6 O, Ce shares corners with 6 Pu. Through its 6 O, Pu shares corners with 6 Ce. That count leaves out K.", "In its magnetic order, a distortion strains the crystal by up to 0.4%, which is averaged out in the structure that is given.", "Spin–orbit coupling changes the gap by at most a third, and on average narrows the direct gaps by under a third of the least one, so the bands are taken not to be inverted by it."]}, "run_times": {"relaxation_and_ground_state": ["The learned potential PET-OMat, first guess at the structure, which DFT may not use (10 atoms): 12 s on 4 vCPUs (Intel Xeon).", "r²SCAN single point, 12 runs: from 13 s (10 atoms, 6×6×6 k-mesh, light settings) to 1.9 min (20 atoms, 108 k-points, spin-polarised, light settings) on 4 vCPUs (Intel Xeon), summing to 6.8 min.", "r²SCAN single point, 6 runs (20 atoms, 108 k-points, spin-polarised): from 23 s to 2.3 min (both of those: light settings) on 16 vCPUs (Intel Xeon), summing to 6.5 min.", "r²SCAN relaxation, 3 runs (spin-polarised): from 33 s (10 atoms, 6×6×6 k-mesh, 4 steps) to 89 s (20 atoms, 64 k-points, 5 steps) on 16 vCPUs (Intel Xeon), summing to 2.7 min.", "r²SCAN single point with band energies, 2 runs (20 atoms, 108 k-points, spin-polarised): 17 s (bands at 19 k-points) and 56 s (bands at 49 k-points) on 16 vCPUs.", "r²SCAN single point with band energies (20 atoms, 32 k-points, bands at 9 k-points, spin-polarised): 90 s on 4 vCPUs (Intel Xeon).", "r²SCAN+SOC single point with band energies, 2 runs (20 atoms, 32 k-points): 5.3 min (bands at 9 k-points) and 23 min (with a search for the band edges over many further k-points) on 16 vCPUs (Intel Xeon).", "Together these used 11 vCPU-hours."]}}